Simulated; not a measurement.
{"formula": "LaInS2", "space_group": "R3m", "property": "relaxed structure and formation energy", "method": {"name": "r²SCAN+rVV10", "program": "dft"}, "notes": ["A learned potential took the relaxation's first steps, and DFT finished it. No distortion of lower symmetry was looked for, except any that an order of spins or orbitals brings, so the crystal may be unstable against one.", "The hull is built from a list of measured and predicted phases of these elements, in the same method. Most of those were relaxed by a learned potential and then loosely by DFT, which in a few left the potential's cell as it was.", "A label such as S1 counts that element's sites, in the structure's order.", "The formation energy is relative to double hcp La, fcc In and orthorhombic S₈.", "Our list of phases has no other structure of this formula, so none was compared.", "The gap in r²SCAN+rVV10 is typically 20 to 30% too narrow, by our tests."], "values": {"formation_energy_eV_per_atom": -1.597, "energy_above_hull_meV_per_atom": 167, "cohesive_energy_eV_per_atom": 4.85, "band_gap_eV": 1.62, "gap_is_direct": false, "least_direct_gap_eV": 2.32, "density_g_per_cm3": 4.6, "volume_Å3_per_atom": 28.69, "magnetic_order": "none", "dimensions_of_bonding": 3, "is_polar": true, "nearest_neighbours_Å": {"La–S": 2.83, "In–S": 3.1}, "neighbours": {"La": "6 S (3 at 2.83 and 3 at 2.96 Å) [LaS₆ octahedron, angles 86 to 97°]", "In": "6 S (3 at 3.10 and 3 at 3.42 Å)", "S1": "3 La at 2.83 Å and 3 In at 3.42 Å", "S2": "3 La at 2.96 Å and 3 In at 3.10 Å"}, "shortest_distances_of_other_pairs_Å": {"La–In": 3.8}, "lowest_mixture_of_other_formulas": [{"formula": "La3InS6", "space_group": "P2_12_12", "share_of_atoms": 0.833, "formation_energy_eV_per_atom": -2.116, "structure_is_from": "the Materials Project"}, {"formula": "In", "share_of_atoms": 0.167}], "energy_above_that_mixture_meV_per_atom": 167}, "structure": {"cell": {"a": 4.24, "c": 22.109}, "sites": [["La", "3a", 0, 0, 0], ["In", "3a", 0, 0, 0.1721], ["S", "3a", 0, 0, 0.3976], ["S", "3a", 0, 0, 0.5912]], "relaxed_in": "r²SCAN+rVV10", "before_relaxation": {"source": "a calculated one from the Alexandria database", "space_group": "R3m", "cell": {"a": 4.265, "c": 22.431}, "sites": [["La", "3a", 0, 0, 0], ["In", "3a", 0, 0, 0.1727], ["S", "3a", 0, 0, 0.3968], ["S", "3a", 0, 0, 0.5932]]}}, "notes_on_the_results": {"notes": ["Through its 6 S, La shares a face with 1 In, edges with 6 La and 3 In, and corners with 9 In. Through its 6 S, In shares a face with 1 La, edges with 3 La and 6 In, and corners with 9 La.", "No moments survive from a start with parallel spins.", "The band gap is indirect, from the zone-boundary point k = (0, 0, 1.5) to the zone-boundary point k = (0.5, 0, 0.5). The least direct gap lies at the zone-boundary point k = (0, 0, 1.5). Here k is in the reciprocal axes of the conventional cell."], "on_the_method": {"known_error": "On compounds with a large volume per atom in our tests, it missed measured formation enthalpies by 0.06 eV per atom and volumes by 1.7% on average. Its competing phases and elements may have used any of our builds. Put on one zero, their energies agreed within 0.13 meV per atom in nine of ten, but about one magnetic run in fifty ended in another state."}}, "run_times": {"relaxation_and_ground_state": ["The learned potential PET-MAD, first guess at the structure, which DFT may not use (4 atoms): 13 s on 4 vCPUs (Intel Xeon).", "r²SCAN+rVV10 single point (4 atoms, 81 k-points, spin-polarised): 6 s on 4 vCPUs (AMD EPYC).", "r²SCAN+rVV10 relaxation, 2 runs (4 atoms): 10 s (392 k-points, 3 steps) and 12 s (81 k-points, 9 steps) on 4 vCPUs (AMD EPYC).", "r²SCAN+rVV10 single point with band energies, 2 runs (4 atoms, 81 k-points): 5 s (bands at 37 k-points) and 11 s (bands at 68 k-points) on 4 vCPUs.", "Together these used 3.8 vCPU-minutes."]}}